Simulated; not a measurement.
{"series": "Ions by the loss of X from Zn(PMe3)X2, in the gas", "what_changes": "the ligand X", "about": "These values are gathered from the members' own records, and the series may have further members that aren't given here. A pair of members is compared in the methods that have both. The methods disagree on it if two put it in opposite orders, each by more than any stated margin, and it's otherwise too close to tell if one is within that margin. Signs are counted likewise. A percentage is null where the mean size is within the margin. Agreement between methods doesn't show that they're right.", "quantities": [{"quantity": "the threshold at 0 K of dissociative attachment, with the electron on what is lost, in eV", "methods_and_checks": ["A threshold is the least energy that an electron has to bring for the parts at rest, with no barrier or resonance calculated, and a negative one means that the step gives out energy. Single points in PySCF, in a triple-zeta basis with diffuse functions (quadruple zeta for CCSD(T)), on ωB97X-D3(BJ) structures, with a shared spin–orbit shift and, unless the value is vertical, zero-point energy. A member may never have been made. Each ion has the lowest form that any start reached. Other isomers weren't searched for, and may lie lower. Thresholds of attachment aren't checked against measurements."], "members": [{"member": "e⁻ + ZnMe2(PMe3) → ZnMe(PMe3) + CH3⁻ (X = Me)", "ωB97M-V": 3.11, "PBE0-D3(BJ)": 3.09, "r²SCAN-D4": 3.01, "B2GP-PLYP-D3(BJ)": 3.12}, {"member": "e⁻ + ZnEt2(PMe3) → ZnEt(PMe3) + C2H5⁻ (X = Et)", "ωB97M-V": 3.11, "PBE0-D3(BJ)": 3.08, "r²SCAN-D4": 2.99, "B2GP-PLYP-D3(BJ)": 3.14}, {"member": "e⁻ + ZnCl2(PMe3) → ZnCl(PMe3) + Cl⁻ (X = Cl)", "ωB97M-V": 1.1, "PBE0-D3(BJ)": 1.11, "r²SCAN-D4": 1.07, "B2GP-PLYP-D3(BJ)": 1.14}], "agreement": {"margin": 0.05, "all methods": {"on_each_member's_sign": {"agree": 3, "disagree": 0}, "on_each_pair's_order": {"agree": 2, "disagree": 0, "too_close_to_tell": 1}}, "PBE0-D3(BJ) against ωB97M-V": {"on_each_member's_sign": {"agree": 3, "disagree": 0}, "on_each_pair's_order": {"agree": 2, "disagree": 0, "too_close_to_tell": 1}, "mean_difference": -0.0133, "mean_absolute_difference_as_percent_of_the_mean_size": 0.8, "mean_absolute_difference_in_changes_between_members_as_percent_of_their_mean_size": 2.0}, "r²SCAN-D4 against ωB97M-V": {"on_each_member's_sign": {"agree": 3, "disagree": 0}, "on_each_pair's_order": {"agree": 2, "disagree": 0, "too_close_to_tell": 1}, "mean_difference": -0.0833, "mean_absolute_difference_as_percent_of_the_mean_size": 3.4, "mean_absolute_difference_in_changes_between_members_as_percent_of_their_mean_size": 4.5}, "B2GP-PLYP-D3(BJ) against ωB97M-V": {"on_each_member's_sign": {"agree": 3, "disagree": 0}, "on_each_pair's_order": {"agree": 2, "disagree": 0, "too_close_to_tell": 1}, "mean_difference": 0.0267, "mean_absolute_difference_as_percent_of_the_mean_size": 1.1, "mean_absolute_difference_in_changes_between_members_as_percent_of_their_mean_size": 1.5}}}, {"quantity": "the threshold at 0 K of dissociative ionisation, in eV", "methods_and_checks": ["A threshold is the least energy that an electron has to bring for the parts at rest, with no barrier or resonance calculated, and a negative one means that the step gives out energy. Single points in PySCF, in a triple-zeta basis with diffuse functions (quadruple zeta for CCSD(T)), on ωB97X-D3(BJ) structures, with a shared spin–orbit shift and, unless the value is vertical, zero-point energy. A member may never have been made. Each ion has the lowest form that any start reached. Other isomers weren't searched for, and may lie lower. The check that follows covers only the members that are marked as within it. On 16 measured thresholds of dissociative ionisation (of halomethanes, three hydrides and three carbonyls), ωB97M-V is off by a mean of 0.25 eV (2.1%), which passes the limit of 3% that was set beforehand, as do its trends."], "members": [{"member": "e⁻ + ZnMe2(PMe3) → ZnMe(PMe3)⁺ + CH3 + 2 e⁻ (X = Me)", "ωB97M-V": 7.54, "PBE0-D3(BJ)": 7.39, "r²SCAN-D4": 7.33, "B2GP-PLYP-D3(BJ)": 7.4}, {"member": "e⁻ + ZnEt2(PMe3) → ZnEt(PMe3)⁺ + C2H5 + 2 e⁻ (X = Et)", "ωB97M-V": 7.27, "PBE0-D3(BJ)": 7.08, "r²SCAN-D4": 7.01, "B2GP-PLYP-D3(BJ)": 7.14}, {"member": "e⁻ + ZnCl2(PMe3) → ZnCl(PMe3)⁺ + Cl + 2 e⁻ (X = Cl)", "ωB97M-V": 9.97, "PBE0-D3(BJ)": 9.9, "r²SCAN-D4": 9.98, "B2GP-PLYP-D3(BJ)": 9.89}], "agreement": {"margin": 0.05, "all methods": {"on_each_member's_sign": {"agree": 3, "disagree": 0}, "on_each_pair's_order": {"agree": 3, "disagree": 0}}, "PBE0-D3(BJ) against ωB97M-V": {"on_each_member's_sign": {"agree": 3, "disagree": 0}, "on_each_pair's_order": {"agree": 3, "disagree": 0}, "mean_difference": -0.137, "mean_absolute_difference_as_percent_of_the_mean_size": 1.7, "mean_absolute_difference_in_changes_between_members_as_percent_of_their_mean_size": 4.4}, "r²SCAN-D4 against ωB97M-V": {"on_each_member's_sign": {"agree": 3, "disagree": 0}, "on_each_pair's_order": {"agree": 3, "disagree": 0}, "mean_difference": -0.153, "mean_absolute_difference_as_percent_of_the_mean_size": 1.9, "mean_absolute_difference_in_changes_between_members_as_percent_of_their_mean_size": 10.0}, "B2GP-PLYP-D3(BJ) against ωB97M-V": {"on_each_member's_sign": {"agree": 3, "disagree": 0}, "on_each_pair's_order": {"agree": 3, "disagree": 0}, "mean_difference": -0.117, "mean_absolute_difference_as_percent_of_the_mean_size": 1.4, "mean_absolute_difference_in_changes_between_members_as_percent_of_their_mean_size": 2.2}}}, {"quantity": "the threshold at 0 K of dissociative attachment, with the electron on what remains, in eV", "methods_and_checks": ["A threshold is the least energy that an electron has to bring for the parts at rest, with no barrier or resonance calculated, and a negative one means that the step gives out energy. Single points in PySCF, in a triple-zeta basis with diffuse functions (quadruple zeta for CCSD(T)), on ωB97X-D3(BJ) structures, with a shared spin–orbit shift and, unless the value is vertical, zero-point energy. A member may never have been made. Each ion has the lowest form that any start reached. Other isomers weren't searched for, and may lie lower. Thresholds of attachment aren't checked against measurements."], "members": [{"member": "e⁻ + ZnMe2(PMe3) → ZnMe(PMe3)⁻ (as loosely held pieces) + CH3 (X = Me)", "note": "ZnMe(PMe3)⁻ has 1 stretched or broken Zn–P bond (4.70 Å). Without the long bond, its pieces are CH3Zn (Hirshfeld charge -0.86) and C3H9P (Hirshfeld charge -0.14). So this value isn't comparable with an intact ion's.", "ωB97M-V": 2.4, "PBE0-D3(BJ)": 2.39, "r²SCAN-D4": 2.3, "B2GP-PLYP-D3(BJ)": 2.4}, {"member": "e⁻ + ZnEt2(PMe3) → ZnEt(PMe3)⁻ (as loosely held pieces) + C2H5 (X = Et)", "note": "ZnEt(PMe3)⁻ has 1 stretched or broken Zn–P bond (4.67 Å). Without the long bond, its pieces are C2H5Zn (Hirshfeld charge -0.87) and C3H9P (Hirshfeld charge -0.14). So this value isn't comparable with an intact ion's.", "ωB97M-V": 2.14, "PBE0-D3(BJ)": 2.11, "r²SCAN-D4": 2.0, "B2GP-PLYP-D3(BJ)": 2.16}, {"member": "e⁻ + ZnCl2(PMe3) → ZnCl(PMe3)⁻ (as loosely held pieces) + Cl (X = Cl)", "note": "ZnCl(PMe3)⁻ has 1 stretched or broken Zn–P bond (4.91 Å). Without the long bond, its pieces are ZnCl (Hirshfeld charge -0.85) and C3H9P (Hirshfeld charge -0.15). So this value isn't comparable with an intact ion's.", "ωB97M-V": 2.98, "PBE0-D3(BJ)": 3.09, "r²SCAN-D4": 3.17, "B2GP-PLYP-D3(BJ)": 3.04}], "agreement": {"margin": 0.05, "all methods": {"on_each_member's_sign": {"agree": 3, "disagree": 0}, "on_each_pair's_order": {"agree": 3, "disagree": 0}}, "PBE0-D3(BJ) against ωB97M-V": {"on_each_member's_sign": {"agree": 3, "disagree": 0}, "on_each_pair's_order": {"agree": 3, "disagree": 0}, "mean_difference": 0.0233, "mean_absolute_difference_as_percent_of_the_mean_size": 2.0, "mean_absolute_difference_in_changes_between_members_as_percent_of_their_mean_size": 16.7}, "r²SCAN-D4 against ωB97M-V": {"on_each_member's_sign": {"agree": 3, "disagree": 0}, "on_each_pair's_order": {"agree": 3, "disagree": 0}, "mean_difference": -0.0167, "mean_absolute_difference_as_percent_of_the_mean_size": 5.7, "mean_absolute_difference_in_changes_between_members_as_percent_of_their_mean_size": 39.3}, "B2GP-PLYP-D3(BJ) against ωB97M-V": {"on_each_member's_sign": {"agree": 3, "disagree": 0}, "on_each_pair's_order": {"agree": 3, "disagree": 0}, "mean_difference": 0.0267, "mean_absolute_difference_as_percent_of_the_mean_size": 1.1, "mean_absolute_difference_in_changes_between_members_as_percent_of_their_mean_size": 7.1}}}]}